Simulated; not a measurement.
{"formula": "Ba2Pt4Zn3In", "space_group": "P-4m2", "property": "relaxed structure and formation energy", "method": {"name": "r²SCAN", "program": "our DFT code", "known_error": "On alloys and other crystals with few anions or none in our tests, it missed measured formation enthalpies by 0.05 eV per atom and volumes by 1.5% on average. Its competing phases and elements may have used any of our builds. Put on one zero, their energies agreed within 0.13 meV per atom in nine of ten, but about one magnetic run in fifty ended in another state."}, "notes": ["A learned potential took the relaxation's first steps, and DFT finished it. No distortion of lower symmetry was looked for, except any that an order of spins or orbitals brings, so the crystal may be unstable against one.", "The values with spin–orbit coupling rest on a further run, with no atom moved. All the others leave it out. In our tests on six compounds, our DFT code and VASP differed by 0.01 eV per atom on average in the coupling's effect on the formation energy.", "The hull is built from a list of measured and predicted phases of these elements, in the same method. Most of those were relaxed by a learned potential and then loosely by DFT, which in a few left the potential's cell as it was.", "In our tests the cohesive energies of 22 transition metals missed by 0.4 eV per atom on average, and a compound carries its elements' errors in proportion.", "The states at the Fermi level are averaged over about 0.1 eV.", "A label such as Pt1 counts that element's sites, in the structure's order.", "The formation energy is relative to bcc Ba, fcc Pt, hcp Zn and tetragonal In.", "Our list of phases has no other structure of this formula, so none was compared."], "values": {"formation_energy_eV_per_atom": -0.714, "energy_above_hull_meV_per_atom": 48, "cohesive_energy_eV_per_atom": 4.07, "band_gap_eV": 0.0, "states_at_fermi_level_per_eV_per_atom": 0.4, "unenhanced_sommerfeld_coefficient_mJ_per_K2_per_mol_of_atoms": 0.93, "density_g_per_cm3": 10.57, "volume_Å3_per_atom": 21.45, "magnetic_order": "none", "formation_energy_with_spin_orbit_eV_per_atom": -0.68, "band_gap_with_spin_orbit_eV": 0.0, "states_at_fermi_level_with_spin_orbit_per_eV_per_atom": 0.4, "dimensions_of_bonding": 3, "is_polar": false, "nearest_neighbours_Å": {"Pt–Zn": 2.58, "Pt–In": 2.69, "Ba–Zn": 3.38}, "neighbours": {"Ba": "6 Zn (4 at 3.38 and 2 at 3.63 Å), 8 Pt (4 at 3.39 and 4 at 3.42 Å) and 2 In at 3.63 Å", "Pt1 and Pt2": "4 Zn at 2.58 Å, 4 Pt at 3.14 Å and 4 Ba at 3.39 Å [distorted cuboctahedron]", "Pt3": "3 Zn (1 at 2.61 and 2 at 2.69 Å), 2 In at 2.69 Å and 4 Ba at 3.42 Å", "Zn1": "4 Pt at 2.69 Å, 4 In at 3.14 Å and 4 Ba at 3.63 Å [distorted cuboctahedron]", "Zn2": "5 Pt (4 at 2.58 and 1 at 2.61 Å) and 4 Ba at 3.38 Å", "In": "4 Pt at 2.69 Å, 4 Zn at 3.14 Å and 4 Ba at 3.63 Å [distorted cuboctahedron]"}, "lowest_mixture_of_other_formulas": [{"formula": "BaPt3Zn2", "space_group": "P6/mmm", "share_of_atoms": 0.5, "formation_energy_eV_per_atom": -0.799, "structure_is_from": "Alexandria"}, {"formula": "BaPt2Zn3", "space_group": "Cmcm", "share_of_atoms": 0.2, "formation_energy_eV_per_atom": -0.664, "structure_is_from": "Alexandria"}, {"formula": "BaPtIn2", "space_group": "Cmcm", "share_of_atoms": 0.2, "formation_energy_eV_per_atom": -0.779, "structure_is_from": "the Materials Project"}, {"formula": "BaPtZn", "space_group": "P6_3/mmc", "share_of_atoms": 0.1, "formation_energy_eV_per_atom": -0.738, "structure_is_from": "OQMD"}], "energy_above_that_mixture_meV_per_atom": 48}, "structure": {"cell": {"a": 4.443, "c": 10.865}, "sites": [["Ba", "2g", 0, 0.5, 0.236], ["Pt", "1a", 0, 0, 0], ["Pt", "1b", 0.5, 0.5, 0], ["Pt", "2g", 0, 0.5, 0.6394], ["Zn", "1c", 0.5, 0.5, 0.5], ["Zn", "2g", 0, 0.5, 0.8794], ["In", "1d", 0, 0, 0.5]], "relaxed_in": "r²SCAN", "before_relaxation": {"source": "a calculated one from the Alexandria database", "space_group": "P-4m2", "cell": {"a": 4.497, "c": 10.952}, "sites": [["Ba", "2g", 0, 0.5, 0.2368], ["Pt", "1a", 0, 0, 0], ["Pt", "1b", 0.5, 0.5, 0], ["Pt", "2g", 0, 0.5, 0.6396], ["Zn", "1c", 0.5, 0.5, 0.5], ["Zn", "2g", 0, 0.5, 0.879], ["In", "1d", 0, 0, 0.5]]}}, "notes_on_the_results": {"notes": ["No lower state came from starting with parallel or opposed spins."]}, "run_times": {"relaxation_and_ground_state": ["The learned potential PET-MAD, first guess at the structure, which DFT may not use (10 atoms): 10 s on 4 vCPUs (Intel Xeon).", "Our DFT code, r²SCAN single point, 11 runs: from 13 s (10 atoms, 144 k-points, light settings) to 32 s (20 atoms, 72 k-points, spin-polarised, light settings) on 4 vCPUs (AMD EPYC), summing to 4.1 min.", "Our DFT code, r²SCAN single point (20 atoms, 72 k-points, spin-polarised, light settings): 14 s on 16 vCPUs (AMD EPYC).", "Our DFT code, r²SCAN relaxation (10 atoms, 196 k-points, 6 steps): 14 s on 16 vCPUs (AMD EPYC).", "Our DFT code, r²SCAN single point with band energies (10 atoms, 200 k-points, bands at 121 k-points): 17 s on 16 vCPUs (AMD EPYC).", "Our DFT code, r²SCAN single point with density of states (10 atoms, 147 k-points, 1,176-point k-mesh for the density of states): 22 s on 16 vCPUs (AMD EPYC).", "Our DFT code, r²SCAN+SOC single point with density of states (10 atoms, 147 k-points, 1,176-point k-mesh for the density of states): 42 s on 16 vCPUs (AMD EPYC).", "Together these used 46 vCPU-minutes."]}}